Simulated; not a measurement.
{"formula": "NaLiPuCl6", "space_group": "P-31c", "property": "magnetic ground state among collinear orders", "method": {"name": "r²SCAN+U (U = 1 eV on Pu)", "program": "dft", "known_error": "Our tests don't give its error for the magnetic order of a compound of Np or Pu, and it can choose the wrong order, or give one to a crystal that really has none."}, "notes": ["The moments are spins alone, and a site's is that within a sphere whose radius is about 0.4 of its atom's shortest bond.", "The values with spin–orbit coupling rest on a further run, with no atom moved and the spins started along c. All the others leave it out. A small change in an actinide's spin doesn't show that the coupling matters little.", "The moments on plutonium are the spins alone, without the orbital moment, which opposes the spin and is usually as large or larger. The real moments on plutonium, and their order, may be quite different, or they may vanish."], "caution": "Some of these results are doubtful; see the notes after them.", "structure": {"cell": {"a": 6.628, "c": 12.293}, "sites": [["Na", "2b", 0, 0, 0], ["Li", "2c", "1/3", "2/3", 0.25], ["Pu", "2d", "2/3", "1/3", 0.25], ["Cl", "12i", -0.0034, 0.3497, 0.632]], "relaxed_in": "r²SCAN+U (U = 1 eV on Pu)", "starting_structure": "a calculated one from the Alexandria database"}, "values": {"magnetic_order": "ferromagnetic", "kind_of_order_is_decided_in_this_method": false, "net_moment_μB_per_formula_unit": 4.0, "magnetisation_T": 0.2, "site_moments_μB": {"Pu": 3.86}, "with_spin_orbit": {"sizes_of_spin_moments_μB": {"Pu": 3.68}, "net_spin_moment_μB_per_formula_unit": 3.86}, "without_it_on_the_same_k_points": {"sizes_of_spin_moments_μB": {"Pu": 3.86}, "net_spin_moment_μB_per_formula_unit": 4.0}, "list_of_orders": [{"order": "parallel spins", "energy_meV_per_magnetic_atom": 0}, {"order": "spins opposed in none of the Pu–Pu pairs at 6.59 Å and half at 7.21 Å", "energy_meV_per_magnetic_atom": 0.0}, {"order": "spins opposed in none of the Pu–Pu pairs at 6.59 Å and all at 7.21 Å", "energy_meV_per_magnetic_atom": 0.1}, {"order": "spins opposed in half of the Pu–Pu pairs at 6.59 Å and all at 7.21 Å", "energy_meV_per_magnetic_atom": 0.2}, {"order": "spins opposed in all of the Pu–Pu pairs at 6.59 Å and half at 7.21 Å", "energy_meV_per_magnetic_atom": 0.3}]}, "ground_state": {"method": "r²SCAN+U", "program": "dft", "energy_above_hull_meV_per_atom": 0}, "notes_on_the_results": {"notes": ["By their coarse meshes of k-points, the list's energies can be several meV off.", "The lowest orders that were compared lie within 1 meV per magnetic atom of each other, so in this method the crystal would order only below about 10 K, if at all, unless other pairs of spins couple more strongly.", "The magnetic order is undecided, since the lowest states are too close to rank with confidence. One of them has opposed spins and no net moment, and the values are for another.", "This is the lowest state found from ten collinear starts. The list's distances and energies, per Pu, are from rougher runs with fewer k-points, on the structure relaxed from parallel spins. The gap depends on the order: in r²SCAN+U and on the same k-points, another state, with opposed spins and no net moment, has a gap that is 0.05 eV wider. In the rougher runs, an opposed order at +0.3 meV per Pu has a gap in r²SCAN+U that is 0.14 eV wider than parallel spins'. The list leaves out further states, from +0.3 up.", "An order of the f orbitals strains the crystal by up to 1.2% and shifts atoms by up to 0.05 Å, which is averaged out in the structure that is given.", "The electrons with a U may settle in several states, and this is the lowest that a search found in this cell. The orbitals with a U have less symmetry than the starting structure, and the atoms were free to follow. An order of f orbitals can distort a crystal far more here than it really does. A run that starts from free atoms' orbitals, with high parallel spins, ends instead in another insulating state. That lies 26 meV per atom above the lowest state that a search of the orbitals finds, with both on a starting guess that a learned potential had relaxed and DFT hadn't."]}}